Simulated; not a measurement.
{"formula": "BiO(NO3)", "space_group": "Pcca", "property": "point defect", "of": {"defect": "Pb on Bi's site"}, "method": {"name": "r²SCAN+rVV10 supercell at one k-point, searched from several starting structures in PBEsol, corrected for its size, and set against HSE06's band edges", "program": "VASP 6.6.1, with our DFT code for the band edges and the permittivity, and pydefect 0.10.1 for the correction", "known_error": "Twenty-four acceptors' levels were 0.26 eV from measured ones on average, and mostly too deep; formation energies were 0.5 eV off for Schottky and Frenkel pairs, nearly all in halides, and a like calculation of neutral oxygen vacancies was 0.8 eV off."}, "notes": ["Charges from +1 to −1 were calculated, in a supercell of 96 atoms whose images lie 11.3 Å apart. There, at one mean-value k-point, away from Γ, VASP relaxed nine defect structures with PBEsol, and then, with r²SCAN+rVV10, the best at each charge that the defect held. A relaxation stops, often at its first step in the second functional, once it is predicted to gain under 4 meV more in the first or 8 meV in the second, and that gain is counted. One that runs out of steps may have up to 50 meV left. The size correction (after Kumagai and Oba) uses a static permittivity of 11 to 44 by axis.", "Only the nearest neighbours are listed, so longer bonds may be left out.", "The remaining notes are on the crystal's structure and ground state.", "Without spin–orbit coupling, a wide gap in r²SCAN+rVV10 of an oxide of Bi is typically within about 10% of the measured edge of absorption.", "With spin–orbit coupling a gap in r²SCAN+rVV10 is usually too narrow, so it needn't be nearer the real one than the gap without."], "caution": "Some of these results are doubtful; see the notes after them.", "structure": {"cell": {"a": 5.63, "b": 9.223, "c": 5.646}, "sites": [["Bi", "4c", 0, 0.1321, 0.25], ["N", "4c", 0, 0.6366, 0.25], ["O", "4c", 0, 0.5067, 0.25], ["O", "4d", 0.25, 0, 0.0141], ["O", "8f", 0.1351, 0.2896, 0.8878]], "relaxed_in": "r²SCAN+rVV10", "starting_structure": "a guess, made by putting other elements into another crystal's structure, and relaxing or resizing it with learned potentials"}, "values": {"stable_charges": null, "transition_levels": null, "formation_energy_with_fermi_level_at_valence_band_top_eV": null, "formation_energy_with_fermi_level_in_mid_gap_eV": null}, "ground_state": {"method": "r²SCAN+rVV10", "program": "our DFT code", "energy_above_hull_meV_per_atom": 0, "magnetic_order": "none"}, "notes_on_the_results": {"notes": ["The band edges are HSE06's, by our DFT code, 4.1 eV apart. Aligned by the mean electrostatic potential, HSE06's valence-band top lies 0.66 eV below r²SCAN+rVV10's, and its conduction-band bottom 0.40 eV above r²SCAN+rVV10's, whose gap is 3.03 eV with the supercell's settings. These values leave out spin–orbit coupling, which narrows the ground state's gap by 0.60 eV. Unless it is said below, a deep level stays put while those edges move, so its depth changes by that edge's shift.", "The defect's levels aren't settled, since at a charge of 0 a run didn't finish or didn't settle.", "The study goes on without counting those runs of the defect, so none of the numbers below is settled. As the Fermi level rises through the gap, the defect's charge goes from +1 to −1. (+1/−1) lies 1.16 eV above the valence-band top and 2.94 eV below the conduction-band bottom. It takes more than one electron at once, but there the charge 0 lies 0.08 eV higher, so near that a negative U isn't shown. A missing state could only deepen the acceptor level.", "At a charge of −1, it has 8 O at 2.49 to 2.65 Å, where Bi had 8 O at 2.29 to 2.63 Å. At a charge of +1, it has 8 O at 2.19 to 2.49 Å, where Bi had 8 O at 2.29 to 2.63 Å.", "Formation energy, not settled: 0.31 eV with the Fermi level in mid-gap (0.04 eV at the valence-band top and −1.74 eV at the conduction-band bottom), with chemical potentials, counted from the elements at 0 K, of −3.11 eV for Pb and −3.24 eV for Bi, in equilibrium with N₂ gas at 1000 K and 1 bar, solid Bi₅O₇(NO₃) from the Materials Project and solid PbBiO₂(NO₃) (structure by analogy). By these energies the crystal can't form from N₂ and O₂ at 1000 K and 1 bar (−1.03 eV for N and −1.10 eV for O), so the growth that needs the least of those gases is taken, whether or not it is the best. Where the energy is below zero, the defect would form until it had moved the Fermi level.", "At a charge of 0 the defect can capture an electron from the conduction-band bottom, which frees 3.01 eV. Its luminescence isn't settled, since its levels aren't, so these numbers are only for information. The atoms then move, by 3.8 amu^½ Å in mass-weighted distance, and give 0.90 eV to phonons, so the emission peaks at 2.11 eV. Of that relaxation, 0.35 eV is the correction for the cell's size, mostly for the ions' polarisation beyond it. The motion and its forces are only those within the cell. By the forces that set off that motion, the phonons' mean energy is 63 meV, and so the Huang–Rhys factor is 14. That makes the band 0.56 eV wide at half its height in the cold, and 0.61 eV at 300 K. The two states' parabolas cross 1.2 eV up, which is the classical barrier to capture without light. Any error in HSE06's gap passes into these energies. This capture is at the level (0/−1), 1.08 eV above the valence-band top and 3.01 eV below the conduction-band bottom. That isn't among the levels above, since the state at a charge of 0 misses being stable by 0.08 eV where it comes nearest. In that state, with one unpaired electron and 57% of the atoms' spin on one Pb and two O, it has 8 O at 2.31 to 2.60 Å, where Bi had 8 O at 2.29 to 2.63 Å.", "At a charge of 0 at least one starting structure didn't settle, or rearranged the whole cell, and is left out. Spin–orbit coupling is left out, and could move a level in the 6p shell of Pb by half an eV or more, though hardly one in its 6s shell."]}, "run_times": {"this_property": ["Our DFT code, r²SCAN single point (24 atoms, 36 k-points): 14 s on 4 vCPUs (AMD EPYC).", "Our DFT code, r²SCAN single point (24 atoms, 150 k-points): 9 s on 16 vCPUs (AMD EPYC).", "Our DFT code, r²SCAN single point with band energies, 3 runs (24 atoms, 36 k-points): from 8 s (bands at 50 k-points) to 10 s (bands at 44 k-points) on 16 vCPUs (AMD EPYC), summing to 28 s.", "Our DFT code, HSE06 single point with band energies, 2 runs (24 atoms, 18 k-points): 50 s (bands at 1 k-point) and 61 s (bands at 3 k-points) on 16 vCPUs (Intel Xeon).", "Our DFT code, r²SCAN single point with band energies (24 atoms, 64 k-points, bands at 4 k-points): 25 s on 4 vCPUs (Intel Xeon).", "Our DFT code, r²SCAN DFPT Γ-point phonons, permittivity and Born charges with their ground state (24 atoms, 36 k-points, further k-points of its own for the field's response): 1.8 min on 16 vCPUs (Intel Xeon).", "Our DFT code, r²SCAN DFPT Γ-point phonons with their ground state (24 atoms, 120 k-points): 2.4 min on 16 vCPUs (Intel Xeon).", "pydefect, finite-size charge corrections, 18 runs: 2 to 5 s each on 4 vCPUs, summing to 51 s.", "Its runs, timed or not, include those on the perfect crystal, and any on an element, but not those behind its hull of competing phases."]}}